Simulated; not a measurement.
{"formula": "Bi2WO6", "space_group": "Cmc2_1", "property": "electric field gradients and quadrupole couplings", "method": {"name": "r²SCAN", "program": "dft", "known_error": "In our tests on 74 crystals, 83 quadrupole couplings of various elements lay typically 10% from the measured ones, and within 25% four times in five, though small ones can be far off."}, "notes": ["The gradients are for atoms at rest. Vzz is the tensor's principal value of largest size. A coupling is the size of eQVzz/h, for the isotope's tabulated quadrupole moment Q (Stone, IAEA, INDC(NDS)-0833, 2021, and for Bi arXiv:2503.19488). A site's number counts its element's sites in the structure's order. The gradients are calculated with harder PAW data than usual, which can change the gradients at elements other than Bi by about a tenth.", "Spin–orbit coupling is left out, which can move the gradients at and beside Bi and W. In our tests it moved some heavy elements' by next to nothing, and Bi's in Bi₂Se₃ by over half.", "The remaining notes are on the crystal's structure and ground state.", "With spin–orbit coupling a gap in r²SCAN is usually too narrow, so it needn't be nearer the real one than the gap without."], "caution": "Some of these results are doubtful; see the notes after them.", "structure": {"cell": {"a": 16.478, "b": 5.446, "c": 5.477}, "sites": [["Bi", "8b", 0.1728, 0.2444, 0], ["W", "4a", 0, 0.2563, 0.4631], ["O", "4a", 0, 0.0557, 0.7209], ["O", "4a", 0, 0.454, 0.1211], ["O", "8b", 0.111, 0.2389, 0.3927], ["O", "8b", 0.2499, 0.4963, 0.2085]], "relaxed_in": "r²SCAN", "starting_structure": "a calculated one from the Open Quantum Materials Database"}, "values": {"sites": {"Bi": {"Vzz_1e21_V_per_m2": -47.1, "asymmetry": 0.24, "Vzz_axis": "at 35° to its shortest bond (to O)", "isotope": "209Bi", "quadrupole_coupling_size_MHz": 480, "highest_NQR_line_MHz": 79.7}, "W": {"Vzz_1e21_V_per_m2": -38.2, "asymmetry": 0.18}, "O1": {"Vzz_1e21_V_per_m2": -2.92, "asymmetry": 0.85, "isotope": "17O", "quadrupole_coupling_size_MHz": 1.81, "highest_NQR_line_MHz": 0.49}, "O2": {"Vzz_1e21_V_per_m2": 3.25, "asymmetry": 0.44, "isotope": "17O", "quadrupole_coupling_size_MHz": 2.01, "highest_NQR_line_MHz": 0.582}, "O3": {"Vzz_1e21_V_per_m2": 1.3, "asymmetry": 0.63, "isotope": "17O", "quadrupole_coupling_size_MHz": 0.806, "highest_NQR_line_MHz": 0.227}, "O4": {"Vzz_1e21_V_per_m2": 3.83, "asymmetry": 0.85, "isotope": "17O", "quadrupole_coupling_size_MHz": 2.37, "highest_NQR_line_MHz": 0.644}}}, "ground_state": {"method": "r²SCAN", "program": "dft", "energy_above_hull_meV_per_atom": 6, "magnetic_order": "none"}, "notes_on_the_results": {"notes": ["By Löwdin's projections, Bi's p orbital along the axis of Vzz holds 0.62 electrons, and the two across it 0.50 each on average. These counts move charge from anions to cations, so they compare only between sites with like neighbours, and to about 0.03 electron. In our tests an imbalance of under 0.2 electron followed the gradient poorly.", "Where the asymmetry is near 1, Vzz's sign and axis say little.", "The remaining notes are on the crystal's structure and ground state.", "The crystal's relaxation began in space group P2_1 with 18 atoms in the primitive cell, and ended within 0.03 Å of the higher symmetry of space group Cmc2_1.", "The crystal lies 6 meV per atom above another structure of this formula, a measured one (COD 2108252) in space group Pca2_1.", "Without spin–orbit coupling, a wide gap in r²SCAN of an oxide of Bi is typically within about 10% of the measured edge of absorption."]}, "run_times": {"this_property": ["r²SCAN single point with electric field gradients (18 atoms, 180 k-points, 800 eV cutoff): 39 s on 16 vCPUs (AMD EPYC).", "r²SCAN single point (18 atoms, 180 k-points): 18 s on 16 vCPUs (AMD EPYC).", "Together these used 15 vCPU-minutes."]}}